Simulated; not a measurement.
{"molecule": "Se(vinyl)Cl", "what": "The cross section and rate for the ionisation of chloro(vinyl)selenium by electrons, with its polarisability, in the gas", "formula": "C2H3ClSe", "ligands": {"vinyl": "vinyl"}, "about": "Each species is calculated as one molecule in vacuum, in its lowest form found. Molecules are chosen to fill series, and some have never been made.", "series": ["The ions of M(vinyl)Cl, in the gas", "The ions of SeClX, in the gas", "The ions of Se(vinyl)X, in the gas", "The ions of Se(vinyl)₂₋ₙClₙ, in the gas"], "method": {"structure": "The lowest form found of the neutral, a singlet, from starts that the learned potential OrbMol-v2 proposed. It was relaxed in ωB97X-D3(BJ), in PySCF.", "cross_section": "The binary-encounter-Bethe (BEB) model of Kim and Rudd (Phys. Rev. A 50, 3954), a formula with no fitted constant, on the binding and kinetic energies of Hartree–Fock orbitals from PySCF 2.15.1. Those are in def2-TZVP. The level with the largest share (96%) of the orbital that ωB97X-D3(BJ)'s ion lacks is moved to ωB97M-V's vertical ionisation energy, as is any that lies above that, and the others keep Hartree–Fock's energies, which are often too deep. The rates depend strongly on those levels, so they're rougher than the peak. It's the total over all the ions that a collision gives, but leaves out excitation followed by autoionisation. Orbitals of like energies are listed together. Atoms beyond Ne have that basis uncontracted, and SBKJC core potentials, after Huo and Kim (Chem. Phys. Lett. 319, 576). Ionisation from those cores is left out.", "on_G₀W₀'s_levels": "The same sum, on ωB97X-D3(BJ)'s orbitals in that basis, with their binding energies from PySCF's G₀W₀ (density-fitted, by analytic continuation), and with no level moved. Each estimates a band of the photoelectron spectrum, without spin–orbit coupling, though beyond about 20 eV a real band often breaks up into satellites. Levels that DFT puts deeper than 40 eV only keep DFT's energies, and are marked so. A level's make-up is Löwdin's, in the free atoms' orbitals.", "dipole_and_polarisability": "ωB97M-V without its VV10 term, in PySCF, with all electrons in x2c-TZVPPall and diffuse functions. The polarisability is the electronic part alone, from the dipole in small static fields."}, "checks_against_measurements": ["On 13 measured peak cross sections of main-group molecules (etchants, CO2 and halides of Si, Ga, Ge and Sn), BEB on Hartree–Fock's levels is off by a mean of 1.54 Å² (20.6%), and it misses the limits that were set beforehand (20% in values, 50% in their differences, and 85% of those with the right sign). Its mean signed error is -9.8%, and its largest is 3.71 Å². Its differences between related molecules are 38% off, and 10 of the 11 that are clearly not zero have the right sign. On those 13, BEB on G₀W₀'s levels is off by 22.7%, and misses the limits too. On 7 more (alcohols, oxides of nitrogen and C2H2), which are too few to judge, the two are off by 12.5% and 20.6%, or 16.1% and 19.5% with a rough value for SiMe4.", "The rates, and the cross sections away from the peak, aren't checked.", "On 240 measured photoelectron bands up to 20 eV, of 50 small closed-shell molecules with no metal (matched in order), G₀W₀ is off by a mean of 0.24 eV (1.6%) and at most 1.0 eV, which passes the limit of 3% that was set beforehand. On 58 measured first bands of closed shells, many with heavy atoms, G₀W₀ is off by a mean of 0.15 eV (1.3%) and at most 0.5 eV, which passes the limit of 3% that was set beforehand. Radicals' aren't checked.", "On 16 measured polarisabilities (of hydrides, halides, three metallocenes and OsO4), ωB97M-V is off by a mean of 0.31 Å³ (3.6%), which passes the limit of 6% that was set beforehand, as do its trends. It had no case like this one, so this counts as unchecked."], "vertical_ionisation_energy_eV": {"ωB97M-V": 8.64, "PBE0-D3(BJ)": 8.53, "r²SCAN-D4": 8.45, "B2GP-PLYP-D3(BJ)": 8.61, "CCSD(T)": 8.72}, "Hartree–Fock_orbitals_[binding_eV,kinetic_eV,electrons]": [[8.8, 22.0, 2, "moved to the ionisation energy"], [11.7, 24.9, 2], [12.0, 25.2, 2], [13.6, 23.4, 2], [13.8, 19.8, 2], [14.0, 25.1, 2], [16.6, 29.2, 2], [17.7, 27.6, 2], [21.0, 29.7, 2], [25.0, 21.9, 2], [28.9, 35.4, 2], [30.8, 15.9, 2], [306.4, 435.9, 4]], "BEB_cross_section_Å²": {"10 eV": 0.322, "12 eV": 0.81, "15 eV": 2.23, "20 eV": 4.92, "30 eV": 8.56, "50 eV": 11.4, "70 eV": 11.8, "100 eV": 11.2, "200 eV": 8.62, "500 eV": 4.92, "1000 eV": 2.95}, "its_peak": {"eV": 68, "Å²": 11.8}, "BEB_rate_coefficient_for_Maxwellian_electrons_m³_per_s": {"kT = 2 eV": {"value": 4.7e-16, "with_the_methods'_highest_and_lowest_ionisation_energies": [4.5e-16, 5.2e-16]}, "kT = 3 eV": {"value": 3.2e-15, "with_the_methods'_highest_and_lowest_ionisation_energies": [3.1e-15, 3.4e-15]}, "kT = 5 eV": {"value": 1.9e-14, "with_the_methods'_highest_and_lowest_ionisation_energies": [1.8e-14, 1.9e-14]}, "kT = 10 eV": {"value": 8.9e-14, "with_the_methods'_highest_and_lowest_ionisation_energies": [8.8e-14, 9e-14]}}, "on_G₀W₀'s_levels": {"G₀W₀_levels_[binding_eV,kinetic_eV,electrons,make-up]": [[8.7, 22.4, 2, "63% Se 4p, 24% C 2p"], [11.3, 26.6, 2, "60% C 2p, 34% Cl 3p"], [11.5, 25.8, 2, "59% Cl 3p"], [12.8, 25.2, 2, "33% Cl 3p, 24% C 2p"], [12.9, 19.7, 2, "54% Cl 3p, 28% Se 4p"], [13.4, 25.1, 2, "45% Cl 3p, 21% Se 4p"], [15.3, 29.9, 2, "51% C 2p"], [16.3, 26.7, 2, "60% C 2p, 23% H 1s"], [19.0, 31.1, 2, "27% C 2p, 26% H 1s"], [22.0, 23.3, 2, "38% Se 4s, 21% C 2p"], [24.8, 35.2, 2, "51% C 2s, 21% Cl 3s"], [26.4, 14.8, 2, "54% Cl 3s, 24% Se 4s"], [280.3, 435.4, 4, "99% C 1s", "DFT's"]], "BEB_cross_section_Å²": {"10 eV": 0.3, "12 eV": 0.88, "15 eV": 2.57, "20 eV": 5.58, "30 eV": 9.63, "50 eV": 12.6, "70 eV": 12.9, "100 eV": 12.3, "200 eV": 9.34, "500 eV": 5.3, "1000 eV": 3.17}, "its_peak": {"eV": 66, "Å²": 13.0}, "BEB_rate_coefficient_for_Maxwellian_electrons_m³_per_s": {"kT = 2 eV": 5e-16, "kT = 3 eV": 3.5e-15, "kT = 5 eV": 2.1e-14, "kT = 10 eV": 9.9e-14}, "agreement": "Its first level, at 8.70 eV, is 1% above ωB97M-V's vertical ionisation energy. Its peak is 10% above that on Hartree–Fock's levels, and its rate at kT = 3 eV is 11% above theirs."}, "in_ωB97M-V": {"dipole_moment_D": 1.68, "mean_polarisability_Å³": 10.2}, "atoms_in_ωB97X-D3(BJ)_Å": "Se 0.000 0.000 0.000; C -0.429 2.226 1.800; C 0.393 1.331 1.280; H -1.473 2.282 1.519; H -0.062 2.934 2.533; H 1.442 1.275 1.559; Cl -2.085 0.402 -0.320", "run_times": ["ωB97X-D3(BJ) relaxations of a neutral species, with its vibrations, and its single points in four functionals and with spin–orbit coupling, and its ions at that structure, its Hartree–Fock orbitals and its dipole in small fields, in PySCF (7 atoms): 420 s on 4 vCPUs (AMD EPYC).", "ωB97X-D3(BJ) single points of a neutral and its cation, with the neutral's Hartree–Fock orbitals and G0W0 levels, in PySCF (7 atoms): 55 s on 4 vCPUs (Intel Xeon)."]}